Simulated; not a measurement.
{"series": "AlH(CH3)2* → AlH(CH3)* + CH3* on RuAl(100)", "what_changes": "the layer that covers the face", "about": "These values are gathered from the members' own records, and the series may have further members that aren't given here. A pair of members is compared in the methods that have both. The methods disagree on it if two put it in opposite orders, each by more than any stated margin, and it's otherwise too close to tell if one is within that margin. Signs are counted likewise. A percentage is null where the mean size is within the margin. Agreement between methods doesn't show that they're right.", "quantities": [{"quantity": "the top above the free molecule, in eV", "methods_and_checks": ["Plane-wave PAW DFT. rev-vdW-DF2 made the structures and vibrations, from starts that learned potentials proposed, and r²SCAN+rVV10, optB88-vdW and RPBE are single points on those structures. optB88-vdW is close kin to rev-vdW-DF2, so their agreement shows little. RPBE has no dispersion, so it binds large fragments too weakly, to the slab and to each other. A star marks what is adsorbed. Energies are electronic, with no zero-point energy unless they say so. PET-MAD ran with D3 dispersion. A covered cell keeps its whole layer, and no barrier to getting through that is counted. Against 15 barriers of small molecules on Ru, Rh, Ir and NiAl, derived from measurements (three are those of functionals that match molecular beams, one of them RPBE), the mean absolute error was 0.41 eV (46% of the mean size) in rev-vdW-DF2, 0.50 (55%) in r²SCAN+rVV10, 0.35 (39%) in optB88-vdW and 0.16 (18%) in RPBE. On average rev-vdW-DF2 put the 7 from the gas 0.56 eV (77%) too low, the 5 splittings on the surface 0.29 eV (31%) too low and the 3 recombinations 0.28 eV (22%) too high. In rev-vdW-DF2, 29 differences between them of over 0.2 eV (0.87 on average) were 58% off, and 86% had the right sign. So rev-vdW-DF2 missed our pass mark (0.2 eV and 25%, with differences under 50% off and 85% right in sign). RPBE met it. Trends between faces are barely tested. No measured case had a halogen, a precursor or a large ligand, or was on Mo or a silicide. That check is of clean faces. Among spectators only two values were checked, water's binding among O on Ru and CO's barrier to burning among O on Rh (with 0.44 of a layer, against the measured 0.5), and the mean absolute error was 0.18 eV (20% of the mean size) in rev-vdW-DF2, 0.33 (37%) in r²SCAN+rVV10, 0.18 (21%) in optB88-vdW and 0.27 (30%) in RPBE. These are too few for a pass."], "members": [{"member": "none", "rev-vdW-DF2": -1.32, "r²SCAN+rVV10": -1.43, "optB88-vdW": -1.32, "RPBE": -0.59}, {"member": "chd*, 3 in the cell, or 1.9 a nm² (chd is 1,3-cyclohexadiene, C6H8)", "rev-vdW-DF2": -1.06, "r²SCAN+rVV10": -1.14, "optB88-vdW": -1.11, "RPBE": -0.12}, {"member": "dmbd*, 3 in the cell, or 1.9 a nm² (dmbd is 2,3-dimethylbutadiene, C6H10)", "note": "Its own record lists doubts.", "rev-vdW-DF2": -0.94, "r²SCAN+rVV10": -1.14, "optB88-vdW": -0.94, "RPBE": 0.19}, {"member": "PF3*, 2 in the cell, or 1.9 a nm²", "note": "Its own record lists doubts.", "rev-vdW-DF2": -1.35, "r²SCAN+rVV10": -1.49, "optB88-vdW": -1.39}, {"member": "tmm*, 2 in the cell, or 1.9 a nm² (tmm is trimethylenemethane, C4H6)", "r²SCAN+rVV10": -1.04, "optB88-vdW": -0.96, "RPBE": 0.05}, {"member": "(EtCp)*, 4 in the cell, or 2.5 a nm² (EtCp is ethylcyclopentadienyl, C7H9)", "note": "Its own record lists doubts. ", "r²SCAN+rVV10": 0.55, "optB88-vdW": 0.24, "RPBE": 2.09}, {"member": "Me-amd*, 4 in the cell, or 2.5 a nm² (Me-amd is N,N'-dimethylacetamidinate, C4H9N2)", "r²SCAN+rVV10": -0.84, "optB88-vdW": -0.84, "RPBE": 0.73}, {"member": "acac*, 4 in the cell, or 2.5 a nm² (acac is acetylacetonate, C5H7O2)", "note": "Its own record lists doubts. ", "r²SCAN+rVV10": -0.64, "optB88-vdW": -0.49, "RPBE": 0.59}, {"member": "(Cp)*, 5 in the cell, or 3.1 a nm² (Cp is cyclopentadienyl, C5H5)", "note": "On the lowest proposed path DFT found no saddle, and its products relaxed straight back to the reactants. The path may rise further, so the barrier is a lower bound for it. Its own record lists doubts.", "r²SCAN+rVV10": -0.68, "optB88-vdW": -0.52, "RPBE": 0.84}, {"member": "Cl*, 6 in the cell, or 5.6 a nm²", "note": "In DFT a rough band between a minimum of the reactants and one of the products showed no saddle above both, so the top is the highest minimum on it. Its own record lists doubts.", "rev-vdW-DF2": -1.52, "r²SCAN+rVV10": -1.8, "optB88-vdW": -1.53, "RPBE": -0.27}, {"member": "CH3*, 7 in the cell, or 6.5 a nm²", "note": "Its own record lists doubts. ", "rev-vdW-DF2": -0.16, "r²SCAN+rVV10": -0.4, "optB88-vdW": -0.14, "RPBE": 1.36}, {"member": "CO*, 12 in the cell, or 11.2 a nm²", "note": "Its own record lists doubts. ", "rev-vdW-DF2": 1.67, "r²SCAN+rVV10": 1.3, "optB88-vdW": 1.68, "RPBE": 3.36}, {"member": "F*, 14 in the cell, or 13.0 a nm²", "note": "The saddle's mode hardly changes the reacting Al–C distance, so it's mainly another motion, such as a turn, a slide or an approach to the slab. Its own record lists doubts. ", "r²SCAN+rVV10": -0.85, "optB88-vdW": -0.57, "RPBE": 0.88}, {"member": "Al*, 16 in the cell, or 14.9 a nm²", "note": "Its own record lists doubts.", "rev-vdW-DF2": -0.98, "r²SCAN+rVV10": -1.33, "optB88-vdW": -0.95, "RPBE": -0.25}, {"member": "Ru*, 24 in the cell, or 22.3 a nm²", "note": "Its own record lists doubts. ", "rev-vdW-DF2": -4.17, "r²SCAN+rVV10": -4.41, "optB88-vdW": -3.96, "RPBE": -2.86}]}]}